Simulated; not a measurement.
{"formula": "InP4N7", "space_group": "Pmn2_1", "property": "Seebeck coefficient against doping and temperature", "of": {"carriers": "electrons"}, "method": {"name": "Boltzmann equation at a constant relaxation time, on HSE06's bands with spin–orbit coupling, as our own script fitted them to its levels and r²SCAN's", "program": "The DFT code and BoltzTraP2 26.3.1", "known_error": "In our only tests with gaps over 1 eV in r²SCAN, on three oxides and TiCoSb, whose gaps reach 2.2 eV, it fell short of all 14 measured coefficients, typically by a third. Our checks add no k-points between the lines that a note describes, so a value can occasionally be off by several times what they show, above all where many bands cross near an edge, as in a supercell."}, "notes": ["Each mass is that of one parabolic band with as many electrons and the same conductivity or Seebeck coefficient.", "The values without an axis are for grains of all orientations side by side.", "While one sign of carrier conducts, the coefficient depends on how the relaxation time changes with energy, and not on its length. The second set of values has scattering in proportion to the density of states, which in doped crystals missed measurements by more, nearly always falling short, and sometimes had the wrong sign.", "Doping only moves the Fermi level in the static crystal's bands, which is crude at 10²¹ per cm³. Phonon drag and polarons are left out, and whether the crystal can be so doped or so heated isn't calculated.", "The remaining notes are on the crystal's structure and ground state.", "The gap in r²SCAN is typically 20 to 30% too narrow, by our tests."], "caution": "Some of these results are doubtful; see the notes after them.", "values": {"net_doping_per_cm3": [1e+18, 1e+19, 1e+20, 1e+21], "seebeck_coefficient_microvolt_per_K": {"300 K": [-480, -288, -146, -94], "600 K": [-658, -462, -282, -140], "900 K": [-738, -541, -347, -170]}, "seebeck_coefficient_with_scattering_by_density_of_states_microvolt_per_K": {"300 K": [-408, -214, -51, -18], "600 K": [-522, -326, -142, -40], "900 K": [-607, -409, -218, -75]}, "seebeck_coefficient_by_axis_microvolt_per_K": {"a": {"300 K": [-485, -292, -143, -79], "600 K": [-644, -448, -266, -126], "900 K": [-723, -525, -332, -158]}, "b": {"300 K": [-470, -276, -122, -65], "600 K": [-614, -418, -238, -110], "900 K": [-699, -501, -309, -143]}, "c": {"300 K": [-506, -320, -233, -128], "600 K": [-750, -553, -365, -172], "900 K": [-792, -594, -396, -195]}}, "conductivity_over_relaxation_time_1e18_per_ohm_m_s": {"300 K": [0.037, 0.37, 3.3, 23], "600 K": [0.028, 0.28, 2.6, 21], "900 K": [0.022, 0.22, 2.1, 19]}, "conductivity_over_relaxation_time_by_axis_1e18_per_ohm_m_s": {"a": {"300 K": [0.046, 0.46, 4.2, 26], "600 K": [0.033, 0.33, 3.1, 22], "900 K": [0.024, 0.24, 2.4, 19]}, "b": {"300 K": [0.052, 0.51, 4.2, 19], "600 K": [0.031, 0.3, 2.7, 16], "900 K": [0.02, 0.2, 1.9, 14]}, "c": {"300 K": [0.014, 0.14, 1.4, 26], "600 K": [0.019, 0.2, 2.1, 25], "900 K": [0.022, 0.22, 2.2, 23]}}, "fermi_level_above_the_conduction_band_bottom_eV": {"300 K": [-0.08, -0.01, 0.08, 0.2], "600 K": [-0.23, -0.11, 0.01, 0.17], "900 K": [-0.43, -0.26, -0.07, 0.13]}, "conductivity_mass_in_electron_masses": {"300 K": [0.76, 0.77, 0.86, 1.2], "600 K": [1.0, 1.0, 1.1, 1.3], "900 K": [1.3, 1.3, 1.3, 1.5]}, "seebeck_mass_in_electron_masses": {"300 K": [0.9, 0.93, 1.3, 3.3], "600 K": [1.8, 1.8, 2.0, 2.8], "900 K": [2.2, 2.2, 2.3, 2.4]}, "highest_power_factor_over_relaxation_time_1e10_W_per_m_K2_s": {"300 K": 21, "600 K": 42, "900 K": 53}, "doping_at_that_power_factor_per_cm3": {"300 K": 9e+20, "600 K": 9e+20, "900 K": 1e+21}, "seebeck_coefficient_at_that_power_factor_microvolt_per_K": {"300 K": -101, "600 K": -145, "900 K": -170}, "gap_of_these_bands_eV": 3.76}, "structure": {"cell": {"a": 12.233, "b": 4.982, "c": 4.672}, "sites": [["In", "2a", 0, 0.1729, 0], ["P", "4b", 0.119, 0.673, 0.4816], ["P", "4b", 0.2477, 0.8212, 0.9547], ["N", "2a", 0, 0.7485, 0.3692], ["N", "4b", 0.1345, 0.7532, 0.8101], ["N", "4b", 0.1511, 0.3699, 0.4084], ["N", "4b", 0.2133, 0.8794, 0.3066]], "relaxed_in": "r²SCAN", "starting_structure": "a calculated one from the Alexandria database"}, "ground_state": {"method": "r²SCAN", "program": "dft", "energy_above_hull_meV_per_atom": 61, "magnetic_order": "none"}, "notes_on_the_results": {"notes": ["The bands are r²SCAN's, corrected by a fit to HSE06's own levels at 38 k-points. Near the edges the fit misses a point that is left out of it by about 2 meV, on average.", "The bands have a gap of 3.76 eV, against a gap of 3.22 eV in r²SCAN with spin–orbit coupling.", "The sums count the calculated bands' states within 1.2 eV of the band edges, with BoltzTraP2's limit on the Fermi function's argument (fd._FD_XMAX) set to 60. For the second set, our script finds the mean squared velocity at each energy in bins of 0.005 meV, on up to eight randomly shifted k-meshes.", "BoltzTraP2 interpolated the bands from 864 k-points that symmetry leaves distinct, and misses further points near the edges by about 1 meV. The crystal's lattice planes lie up to 12.2 Å apart, so each k-point near a band edge was put on a line of 16 across the zone, at right angles to those planes. As a check, the sums were repeated with lines of half as many, and with a Fourier series that is smoother from one line to the next, each time with other random shifts. That changes the given tables of Seebeck coefficients and conductivities by 1% or less, with a coefficient's size taken as at least 86 μV/K and at most 500.", "The highest power factor is sought among the dopings of 10¹⁷ to 10²¹ per cm³ that give the coefficient the carriers' own sign, and leave the Fermi level within 0.5 eV of the gap. At 900 K it is still rising at one of those limits."]}, "run_times": {"this_property": ["r²SCAN+SOC single point with band energies, 7 runs (24 atoms, 32 k-points): from 12 s (bands at 4 k-points) to 55 s (bands at 89 k-points) on 16 vCPUs (AMD EPYC), summing to 3.6 min.", "Gaussian-process model of a hybrid's correction to the bands, 3 runs: 2 to 3 s each on 4 vCPUs (AMD EPYC), summing to 8 s.", "HSE06+SOC single point with band energies, 2 runs (24 atoms, 18 k-points, light settings): 3.2 min (bands at 12 k-points) and 4.8 min (bands at 18 k-points) on 16 vCPUs (AMD EPYC).", "r²SCAN+SOC single point with band energies, 7 runs (24 atoms, 32 k-points): from 95 s (bands at 94 k-points) to 2.9 min (bands at 93 k-points) on 16 vCPUs (Intel Xeon), summing to 15 min.", "BoltzTraP2, band interpolation and Boltzmann transport, 3 runs (24 atoms, 16 bands): from 58 s to 70 s (both of those: 864 irreducible k-points) on 4 vCPUs (AMD EPYC), summing to 3.1 min.", "Together these used 7.2 vCPU-hours."]}}